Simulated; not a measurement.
{"formula": "Cs3MgH5", "space_group": "I4/mcm", "property": "surface energy and band edges", "of": {"face": "(1 1 0)", "termination": "half a plane of Cs2H2, with Cs at 0.83 Å beneath it as cut"}, "method": {"name": "r²SCAN on a slab, with HSE06 for the band edges that are marked so", "program": "dft", "known_error": "In our tests on ten faces, ionisation energies were on average 0.4 eV off in HSE06 and 0.8 in r²SCAN, and up to 1.1 and 1.7 too low (MgO), and seven faces' affinities 0.3 and 0.4 eV off on average, and up to 0.9 and 1.2; the surface energy is untested."}, "notes": ["The cut leaves half of one plane on each side, and a face that ends in a whole plane can have very different values.", "The cut breaks 23.9 Cs–H (3.06 to 3.47 Å) bonds per nm², for the two new faces together.", "The slab is bare and stoichiometric. A learned potential (PET-OMat) chose its cut and starting positions, from which r²SCAN relaxed it, with its middle held. A reconstruction may have been missed.", "The remaining notes are on the crystal's structure and ground state.", "The gap in r²SCAN is typically 20 to 30% too narrow, by our tests."], "caution": "Some of these results are doubtful; see the notes after them.", "structure": {"cell": {"a": 8.327, "c": 12.77}, "sites": [["Cs", "4a", 0, 0, 0.25], ["Cs", "8h", 0.1792, 0.6792, 0], ["Mg", "4b", 0, 0.5, 0.25], ["H", "4c", 0, 0, 0], ["H", "16l", 0.1256, 0.6256, 0.3373]], "relaxed_in": "r²SCAN", "starting_structure": "a measured one, of the deuterated compound, from the Crystallography Open Database", "slab": {"atoms": 54, "thickness_A": 17.7, "surface_cell": {"a": 8.69, "b": 8.69, "gamma": 94.6}}}, "values": {"surface_energy_J_per_m2": 0.28, "ionisation_energy_eV": 3.29, "electron_affinity_eV": 0.32, "ionisation_energy_hse06_eV": 3.75, "electron_affinity_hse06_eV": 0.21, "tensile_surface_stress_averaged_over_directions_N_per_m": 0.0, "outer_atoms_move_out_from_slab_middle_A": {"Cs": -0.25, "H": 0.02}}, "ground_state": {"method": "r²SCAN", "program": "dft", "energy_above_hull_meV_per_atom": 0, "magnetic_order": "none"}, "notes_on_the_results": {"notes": ["Another cut of this face gives 0.24 J/m², as the mean of its two sides.", "Another cut of this face, which the learned potential puts about as low or lower, wasn't calculated to the end or failed a check."]}, "run_times": {"this_property": ["The learned potential PET-OMat, first guess at the structure, which DFT may not use (18 atoms): 10 s on 4 vCPUs (AMD EPYC).", "The learned potential PET-OMat, screening and relaxations of candidate slabs, 3 runs (at most 128 atoms): from 2.2 min (1 face) to 8.6 min (12 faces) on 16 vCPUs (AMD EPYC), summing to 14 min.", "r²SCAN relaxation in a fixed cell, 8 runs (4 k-points, cell with vacuum): from 19 s (54 atoms, 4 steps) to 45 s (108 atoms, 4 steps) on 16 vCPUs (AMD EPYC), summing to 3.5 min.", "r²SCAN single point, 15 runs: from 7 s (36 atoms, 30 k-points) to 5.7 min (108 atoms, 28 k-points, cell with vacuum) on 16 vCPUs (AMD EPYC), summing to 13 min.", "r²SCAN single point, 5 runs: from 9 s (18 atoms, 36 k-points) to 31 s (36 atoms, 4 k-points, cell with vacuum) on 4 vCPUs (AMD EPYC), summing to 91 s.", "r²SCAN single point with band energies, 4 runs (cell with vacuum): from 38 s (54 atoms, 9 k-points, bands at 13 k-points) to 1.9 min (108 atoms, 6 k-points, bands at 17 k-points) on 16 vCPUs (AMD EPYC), summing to 4.5 min.", "r²SCAN single point with band energies, 2 runs (18 atoms, bands at 1 k-point): 8 s (16 k-points) and 9 s (3×3×3 k-mesh) on 4 vCPUs (AMD EPYC).", "HSE06 single point, 5 runs: from 7 s (18 atoms, 3×3×3 k-mesh) to 54 s (72 atoms, 2 k-points, cell with vacuum) on 16 vCPUs (AMD EPYC), summing to 2.8 min.", "Together these used 10 vCPU-hours.", "These runs were for 5 cuts of its faces together."]}}